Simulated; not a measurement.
{"material": "amorphous SiO₂/largely crystalline HfO₂ with an oxide layer of La, at 10.9×10¹⁴ cations/cm²", "family": "thinner and thicker dipole layers between amorphous silica and largely crystalline hafnia", "design": {"dopant": "La", "codopant": null, "share": 50, "cations": 12}, "added_cations_1e14_per_cm2": {"La": 10.88}, "method": "Learned potentials made this structure. NEP89 quenched the two films, and PET-MAD relaxed them, and then, with every mass set to 25 u, melted the middle of the stack at 5000 K, held it at 3200 K for 4.5 ps, cooled it to 1400 K in 9 ps and then to 100 K, and relaxed it. r²SCAN at 500 eV (PAW, Γ point, dipole correction) then relaxed it for up to 12 steps, towards 0.12 eV/Å. Atoms tagged 0 stayed where the potentials put them, and those tagged 2 moved as one body. The undoped stacks' and crystalline oxides' values were calculated beforehand in the DFT code, with the same PAW files. A threshold shift is the vacuum step of a blank, which is the same stack with a layer of HfO₂, less this stack's. The blank's layer has as many cations as this one. What HSE06 adds to the blank is taken from a blank with eight. No cell was tested for whether bonds still join the silica to the hafnia.", "check_against_measurements": "At this dose the method failed its check. With La, Al and Y, mean shifts from the blank were 0.37 V off, where predicting no shift gives 0.29, though the three came out in the measured order. From the stack with no layer, which wasn't the check's zero, they were 0.20 V off. The measured values were interpolated or scaled from other doses, and the other elements and quantities are unchecked at this one. Measured with La alone, in other stacks: −55 mV for each 10¹⁴/cm² (Suarez-Segovia et al., IEEE Electron Device Letters), and −0.35 V from a cap of unknown dose (Sato et al., VLSI Symposium 2008).", "limits": "There is no silicon channel, gate metal or fixed charge, and the layer was put at the interface by hand. The potentials have no explicit long-range electrostatics. PET-MAD's energies favour large dipoles more than r²SCAN's do, so it probably exaggerates differences between layers. The slab's free faces can set its gap. The melt's height is fixed by an assumed volume for each oxide, which the added thickness mostly repeats.", "note": "This is one small glass. Its step scatters from glass to glass by 0.6 to 1.2 V, depending on the layer, so only the mean of many is a prediction. A state's shares are as the DFT code divides it among the atoms, and another division would give other shares.", "zero_of_the_shifts": "The blank only adds HfO₂ to HfO₂, which should shift nothing, yet its vacuum step lies 0.41 ± 0.05 V from that of the stack with no layer, for an unknown cause. So the zero of these shifts is unsure by about that much, and those from the blank were mostly more negative than the measured ones.", "threshold_shift_of_all_cells_V": {"mean": -0.911, "standard_error": 0.063, "cells": 128, "mean_from_the_stack_with_no_layer": -0.501}, "r2SCAN": {"vacuum_step_hafnia_less_silica_eV": -0.937, "slab_gap_eV": 4.199, "highest_filled_state_shares": {"Si": 0.01, "O": 0.95, "Hf": 0.02, "La": 0.02}, "lowest_empty_state_shares": {"Si": 0.0, "O": 0.39, "Hf": 0.6, "La": 0.0}, "threshold_shift_V": -0.726, "largest_force_left_eV_per_angstrom": 0.265, "dopants": {"La": {"effective_coordination_number": 5.73, "oxygen_bond_angstrom": 2.451, "share_of_its_oxygens_on_Si": 0.57, "share_of_its_oxygens_on_Hf": 0.45}}, "Si_O_Si_bridges": 36, "oxygens_on_one_Si": 24, "O_O_bonds": 0}, "structure_from_the_learned_potentials": {"cell_angstrom": [10.5, 10.5, 31.0], "elements": "Si O O Si O O O O O O O O O O Si O O O O Si O Si O Si O O O Si O O Si O Si Si O O O O O Si O O Si Si Si Si Si O O O O O O Si Si O O O Si Si Si Si O O O O O O Si Si O O O O O Hf O O Hf Hf O O O Hf Hf O Hf O Hf O O Hf O O O O O O O O O O Hf Hf O Hf O Hf Hf Hf O O Hf O O O O O O O O Hf O O O O O O Hf O O Hf O Hf Hf O Hf O Hf Hf Hf O O O O La O La La La O La O La O O La O O O La O La La O O O O La O La O O O", "tags": "011000001100101101111111010100100110011011101011111001101100001100000110122221121212221222111222221221211121111121112211121121211222111122212122111111111111111111111111111111", "positions_angstrom": [[5.218, 5.362, 7.985], [3.726, 6.642, 11.333], [5.412, 4.845, 12.174], [4.324, 3.213, 6.096], [1.137, 1.319, 5.911], [6.629, 0.207, 6.114], [0.399, 10.289, 8.066], [4.559, 6.758, 7.426], [1.603, 5.293, 9.422], [9.596, 5.809, 10.047], [2.836, 3.386, 5.454], [2.194, 7.564, 6.642], [0.81, 7.969, 9.9], [7.838, 1.337, 8.231], [1.469, 3.637, 9.207], [0.913, 6.329, 11.899], [4.456, 1.588, 6.224], [9.123, 9.38, 9.774], [7.963, 3.712, 9.406], [5.71, 0.049, 17.366], [5.394, 5.455, 9.568], [4.234, 10.022, 9.401], [3.278, 0.64, 10.046], [7.927, 2.224, 15.222], [0.028, 6.51, 5.493], [10.16, 10.176, 16.143], [10.154, 7.907, 7.647], [0.643, 6.333, 10.298], [5.563, 3.87, 5.22], [4.366, 4.037, 7.518], [0.52, 8.874, 15.505], [4.326, 9.26, 6.273], [7.028, 4.199, 5.921], [9.288, 4.56, 9.018], [9.937, 9.967, 12.271], [3.38, 8.829, 8.638], [7.637, 2.713, 6.13], [6.494, 7.15, 15.655], [0.989, 3.968, 13.845], [1.472, 2.885, 6.19], [2.862, 7.212, 13.894], [4.997, 9.382, 10.674], [6.01, 8.74, 11.768], [0.607, 7.782, 6.323], [6.4, 6.557, 17.193], [0.201, 0.11, 6.444], [8.824, 10.207, 11.16], [5.761, 10.205, 15.755], [1.414, 9.618, 14.334], [5.76, 1.576, 17.891], [3.921, 2.304, 12.268], [1.792, 2.91, 7.782], [9.182, 0.542, 6.133], [5.2, 6.049, 11.081], [7.636, 2.091, 9.643], [9.522, 5.233, 7.543], [6.21, 2.065, 10.339], [2.22, 2.974, 10.466], [10.381, 8.952, 8.879], [7.81, 1.194, 6.629], [5.103, 0.162, 6.666], [3.623, 8.076, 7.212], [10.378, 3.401, 9.322], [8.619, 1.301, 10.751], [5.194, 0.178, 8.274], [0.514, 9.245, 5.609], [6.644, 5.122, 7.216], [0.252, 3.848, 5.717], [9.777, 5.136, 5.956], [2.832, 1.656, 11.259], [7.637, 7.18, 18.082], [8.309, 4.967, 5.234], [0.179, 4.588, 22.1], [5.437, 8.449, 23.956], [5.439, 5.73, 23.771], [1.941, 6.984, 25.353], [1.94, 5.73, 23.771], [8.308, 1.699, 16.721], [9.134, 5.852, 21.658], [5.435, 1.729, 25.345], [9.302, 4.93, 19.787], [3.686, 0.436, 25.709], [3.683, 9.721, 22.139], [7.186, 9.566, 24.242], [0.188, 4.321, 24.259], [1.935, 3.204, 23.963], [5.466, 0.254, 21.616], [7.184, 2.876, 25.779], [8.934, 1.729, 25.347], [8.937, 3.207, 23.966], [8.941, 3.369, 14.628], [3.397, 3.272, 20.295], [0.151, 10.127, 21.987], [7.186, 8.13, 25.775], [1.931, 0.48, 23.758], [8.941, 5.735, 23.777], [8.934, 0.482, 23.758], [1.939, 8.451, 23.955], [10.008, 8.83, 18.447], [0.185, 2.875, 25.78], [5.436, 0.478, 23.757], [1.901, 4.63, 20.077], [3.687, 4.319, 24.252], [2.124, 0.477, 21.623], [3.204, 4.514, 15.549], [5.294, 5.698, 21.601], [3.689, 8.132, 25.774], [1.836, 5.958, 21.608], [9.162, 0.188, 17.88], [1.368, 3.918, 15.943], [7.156, 9.815, 17.856], [7.258, 4.874, 21.942], [5.438, 6.982, 25.354], [1.594, 8.284, 16.576], [4.191, 9.9, 17.664], [7.234, 9.766, 22.156], [7.184, 0.434, 25.714], [3.691, 5.687, 25.726], [0.268, 7.209, 21.998], [4.887, 7.078, 17.634], [3.948, 1.558, 21.192], [3.688, 9.567, 24.238], [3.614, 6.901, 21.466], [6.53, 4.935, 17.408], [7.188, 5.687, 25.732], [1.377, 7.198, 19.743], [8.938, 8.453, 23.964], [8.804, 7.575, 20.598], [8.646, 0.786, 21.652], [5.438, 3.203, 23.96], [0.195, 5.688, 25.735], [1.934, 1.729, 25.346], [9.203, 2.444, 20.697], [0.257, 3.343, 19.695], [7.293, 8.509, 19.623], [0.569, 4.082, 17.833], [0.189, 9.569, 24.24], [0.183, 0.434, 25.715], [8.94, 6.986, 25.36], [0.115, 8.666, 20.424], [7.187, 4.321, 24.257], [3.605, 4.436, 22.136], [3.685, 2.876, 25.775], [0.192, 8.132, 25.773], [9.817, 7.946, 14.873], [10.24, 6.483, 17.887], [1.513, 1.928, 15.799], [7.275, 3.445, 19.683], [2.084, 0.716, 17.709], [2.006, 8.625, 12.303], [6.834, 1.721, 21.278], [4.934, 3.438, 16.741], [6.049, 7.108, 20.432], [7.552, 9.21, 14.628], [6.349, 7.21, 11.321], [1.566, 2.193, 20.783], [3.749, 8.168, 19.518], [5.502, 8.844, 13.29], [3.187, 2.683, 18.372], [5.158, 4.318, 20.062], [2.987, 5.073, 13.017], [6.383, 2.741, 14.992], [4.081, 8.194, 15.566], [0.241, 1.267, 13.852], [5.592, 9.648, 19.982], [8.166, 0.968, 14.161], [1.8, 0.796, 12.134], [8.695, 10.207, 19.979], [6.106, 2.635, 12.499], [0.013, 1.478, 18.567], [9.736, 5.48, 13.877], [0.158, 5.583, 15.792], [1.885, 9.869, 19.962], [7.406, 9.615, 11.781]]}, "structure_after_r2SCAN": {"cell_angstrom": [10.5, 10.5, 31.0], "elements": "Si O O Si O O O O O O O O O O Si O O O O Si O Si O Si O O O Si O O Si O Si Si O O O O O Si O O Si Si Si Si Si O O O O O O Si Si O O O Si Si Si Si O O O O O O Si Si O O O O O Hf O O Hf Hf O O O Hf Hf O Hf O Hf O O Hf O O O O O O O O O O Hf Hf O Hf O Hf Hf Hf O O Hf O O O O O O O O Hf O O O O O O Hf O O Hf O Hf Hf O Hf O Hf Hf Hf O O O O La O La La La O La O La O O La O O O La O La La O O O O La O La O O O", "tags": "011000001100101101111111010100100110011011101011111001101100001100000110122221121212221222111222221221211121111121112211121121211222111122212122111111111111111111111111111111", "positions_angstrom": [[5.218, 5.362, 7.985], [3.707, 6.667, 11.13], [5.36, 4.869, 12.105], [4.324, 3.213, 6.096], [1.137, 1.319, 5.911], [6.629, 0.207, 6.114], [0.399, 10.289, 8.066], [4.559, 6.758, 7.426], [1.581, 5.394, 9.253], [9.592, 5.866, 10.016], [2.836, 3.386, 5.454], [2.194, 7.564, 6.642], [0.848, 8.003, 9.853], [7.838, 1.337, 8.231], [1.482, 3.732, 9.151], [0.971, 6.34, 11.785], [4.456, 1.588, 6.224], [9.133, 9.368, 9.785], [7.973, 3.741, 9.38], [5.781, 0.262, 16.944], [5.452, 5.414, 9.543], [4.129, 10.11, 9.335], [3.191, 0.82, 9.769], [7.924, 2.547, 15.063], [0.028, 6.51, 5.493], [10.043, 10.31, 15.627], [10.154, 7.907, 7.647], [0.647, 6.375, 10.208], [5.563, 3.87, 5.22], [4.366, 4.037, 7.518], [0.563, 9.036, 15.142], [4.326, 9.26, 6.273], [7.028, 4.199, 5.921], [9.291, 4.589, 9.02], [9.442, 9.934, 12.433], [3.38, 8.829, 8.638], [7.637, 2.713, 6.13], [6.668, 7.326, 15.237], [0.982, 3.886, 13.605], [1.472, 2.885, 6.19], [2.963, 7.245, 13.69], [4.633, 9.453, 10.741], [5.865, 8.817, 11.622], [0.607, 7.782, 6.323], [6.554, 6.666, 16.731], [0.201, 0.11, 6.444], [8.668, 10.258, 11.082], [5.884, 10.5, 15.332], [1.314, 9.636, 13.822], [5.712, 1.766, 17.549], [3.748, 2.084, 12.214], [1.792, 2.91, 7.782], [9.182, 0.542, 6.133], [5.193, 6.061, 11.007], [7.645, 2.132, 9.627], [9.522, 5.233, 7.543], [6.228, 2.096, 10.327], [2.311, 3.183, 10.415], [10.381, 8.952, 8.879], [7.81, 1.194, 6.629], [5.103, 0.162, 6.666], [3.623, 8.076, 7.212], [10.406, 3.46, 9.358], [8.682, 1.354, 10.677], [5.194, 0.178, 8.274], [0.514, 9.245, 5.609], [6.644, 5.122, 7.216], [0.252, 3.848, 5.717], [9.777, 5.136, 5.956], [2.689, 1.697, 11.06], [7.686, 7.398, 17.652], [8.309, 4.967, 5.234], [0.172, 4.654, 21.571], [5.435, 8.519, 23.415], [5.436, 5.8, 23.231], [1.938, 7.054, 24.813], [1.937, 5.801, 23.231], [8.311, 1.956, 16.544], [9.108, 5.915, 21.128], [5.433, 1.799, 24.804], [9.269, 4.989, 19.304], [3.683, 0.506, 25.169], [3.686, 9.8, 21.622], [7.184, 9.637, 23.701], [0.185, 4.392, 23.719], [1.932, 3.274, 23.422], [5.448, 0.342, 21.086], [7.182, 2.946, 25.238], [8.932, 1.799, 24.807], [8.935, 3.277, 23.426], [8.929, 3.719, 14.567], [3.376, 3.347, 19.767], [0.165, 10.187, 21.481], [7.184, 8.201, 25.235], [1.928, 0.551, 23.218], [8.939, 5.805, 23.237], [8.932, 0.552, 23.218], [1.937, 8.521, 23.415], [10.076, 8.918, 17.927], [0.183, 2.946, 25.24], [5.433, 0.548, 23.217], [1.883, 4.706, 19.54], [3.685, 4.389, 23.711], [2.124, 0.544, 21.097], [3.255, 4.456, 15.164], [5.316, 5.717, 21.037], [3.686, 8.203, 25.234], [1.819, 6.03, 21.063], [9.225, 0.301, 17.471], [1.42, 3.853, 15.671], [7.199, 10.02, 17.461], [7.245, 4.922, 21.438], [5.436, 7.053, 24.814], [1.781, 8.802, 16.2], [4.332, 9.97, 17.214], [7.229, 9.813, 21.606], [7.182, 0.504, 25.174], [3.688, 5.758, 25.186], [0.272, 7.276, 21.488], [4.972, 6.99, 17.142], [3.942, 1.568, 20.512], [3.686, 9.637, 23.697], [3.623, 6.92, 20.936], [6.856, 5.081, 16.963], [7.186, 5.758, 25.191], [1.385, 7.244, 19.235], [8.936, 8.524, 23.423], [8.816, 7.646, 20.107], [8.644, 0.849, 21.152], [5.435, 3.273, 23.42], [0.193, 5.758, 25.194], [1.932, 1.799, 24.806], [9.197, 2.485, 20.187], [0.254, 3.387, 19.235], [7.298, 8.637, 19.206], [0.342, 4.095, 17.378], [0.187, 9.639, 23.699], [0.18, 0.504, 25.174], [8.938, 7.056, 24.819], [0.135, 8.731, 19.913], [7.185, 4.391, 23.716], [3.632, 4.457, 21.584], [3.683, 2.947, 25.235], [0.19, 8.202, 25.233], [9.883, 7.93, 14.823], [10.156, 6.514, 17.437], [1.478, 1.866, 15.423], [7.316, 3.427, 19.067], [2.171, 0.672, 17.259], [2.356, 8.576, 12.016], [6.845, 1.769, 20.751], [4.93, 3.805, 16.547], [6.059, 7.167, 19.933], [7.751, 9.452, 14.342], [6.265, 7.312, 11.159], [1.587, 2.3, 20.368], [3.768, 8.2, 19.024], [5.438, 8.92, 13.146], [3.02, 2.907, 17.8], [5.146, 4.379, 19.43], [2.952, 5.047, 12.859], [6.373, 3.041, 14.85], [4.273, 8.35, 15.214], [0.172, 1.37, 13.513], [5.567, 9.7, 19.502], [8.096, 1.351, 13.924], [1.463, 0.848, 11.634], [8.78, 10.243, 19.516], [5.931, 2.515, 12.518], [0.126, 1.489, 18.173], [9.846, 5.655, 13.694], [0.591, 5.728, 15.464], [1.913, 9.903, 19.47], [7.117, 9.825, 11.414]]}, "run_times": ["melt and quench of 2 cells with the learned potential PET-MAD, 64 runs (174 atoms): 2,395 to 6,739 s each on 4 vCPUs (AMD EPYC, Intel Xeon).", "r²SCAN relaxation, 128 runs (174 atoms): 139 to 1,175 s each on 16 vCPUs (AMD EPYC, Intel Xeon).", "HSE06 single point, 4 runs (174 atoms): 492 to 1,382 s each on 16 vCPUs (AMD EPYC, Intel Xeon)."]}